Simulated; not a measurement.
{"formula": "CdF4", "space_group": "C2/m", "property": "electric field gradients and quadrupole couplings", "method": {"name": "r²SCAN+rVV10", "program": "dft", "known_error": "In our tests on 74 crystals, 83 quadrupole couplings of various elements lay typically 10% from the measured ones, and within 25% four times in five, though small ones can be far off."}, "notes": ["The gradients are for atoms at rest. Vzz is the tensor's principal value of largest size. A site's number counts its element's sites in the structure's order.", "The remaining notes are on the crystal's structure and ground state.", "The gap of a halide in r²SCAN+rVV10 is typically 25 to 35% too narrow, by our tests."], "structure": {"cell": {"a": 6.274, "b": 3.522, "c": 6.404, "beta": 111.97}, "sites": [["Cd", "2a", 0, 0, 0], ["F", "4i", 0.2733, 0, 0.8475], ["F", "4i", 0.4307, 0, 0.5658]], "relaxed_in": "r²SCAN+rVV10", "starting_structure": "a calculated one from the Alexandria database"}, "values": {"sites": {"Cd": {"Vzz_1e21_V_per_m2": 12.0, "asymmetry": 0.04, "Vzz_axis": "at 68° to its shortest bond (to F)"}, "F1": {"Vzz_1e21_V_per_m2": -4.18, "asymmetry": 0.14}, "F2": {"Vzz_1e21_V_per_m2": 60.7, "asymmetry": 0.01}}}, "ground_state": {"method": "r²SCAN+rVV10", "program": "dft", "energy_above_hull_meV_per_atom": 79, "magnetic_order": "none"}, "run_times": {"this_property": ["r²SCAN+rVV10 single point with electric field gradients (5 atoms, 576 k-points): 11 s on 4 vCPUs (Intel Xeon)."]}}